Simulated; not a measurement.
{"formula": "LiAuO2", "space_group": "I4_122", "property": "band gap", "method": {"name": "HSE06, without phonons or spin–orbit coupling, but for the values that name the coupling", "program": "dft", "known_error": "In our one test on a compound with trivalent Cu, Ag or Au, the mixed-valent AgO, HSE06's gap was a few tenths of an eV narrower than the measured one, though it often overstates other metals' gaps between d levels."}, "notes": ["If this gap lies between the filled and the empty d levels of Au, excitations within that shell can absorb light far below it.", "HSE06's band edges were sought on its k-mesh, at points where the ground state's bands lie at or near their edges, and where its own levels pointed to a narrower gap. So a place that symmetry doesn't fix is usually taken from those bands, and is only rough.", "The change that spin–orbit coupling makes to the gap is from HSE06 made self-consistent with it.", "Coordinates of k are in the reciprocal axes of the conventional cell."], "caution": "The crystal's structure or ground state is in some doubt; see the notes after the results.", "values": {"band_gap_eV": 3.24, "gap_type": "direct", "valence_top_at": "near k = (0.33, 0, 1)", "conduction_bottom_at": "near k = (0.33, 0, 1)", "least_direct_gap_eV": 3.24, "band_gap_with_spin_orbit_eV": 3.03, "gap_type_with_spin_orbit": "indirect", "least_direct_gap_with_spin_orbit_eV": 3.06}, "structure": {"cell": {"a": 4.211, "c": 10.593}, "sites": [["Li", "4a", 0, 0, 0], ["Au", "4b", 0, 0, 0.5], ["O", "8f", 0.7538, 0.25, 0.125]], "relaxed_in": "r²SCAN", "starting_structure": "a calculated one from the Materials Project"}, "ground_state": {"method": "r²SCAN", "program": "dft", "energy_above_hull_meV_per_atom": 17, "band_gap_eV": 1.97, "band_gap_with_spin_orbit_eV": 1.78, "magnetic_order": "none"}, "notes_on_the_results": {"notes": ["In hindsight, the test on AgO probably shows no error of HSE06's.", "The remaining notes are on the crystal's structure and ground state.", "The crystal lies 17 meV per atom above another structure of this formula, one built by analogy with a form of LiAgO₂, in space group P4_2/mmc."]}, "run_times": {"this_property": ["HSE06 single point with band energies, 2 runs (8 atoms): 17 s (147 k-points, bands at 5 k-points) and 19 s (75 k-points, bands at 3 k-points) on 16 vCPUs.", "HSE06+SOC single point with band energies (8 atoms, 75 k-points, bands at 3 k-points): 37 s on 16 vCPUs (AMD EPYC).", "Together these used 19 vCPU-minutes."]}}